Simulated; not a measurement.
{"material": "amorphous SiO₂/largely crystalline HfO₂ with an oxide layer of 75% Mg and 25% W", "family": "dipole layers between amorphous silica and largely crystalline hafnia", "design": {"dopant": "Mg", "codopant": "W", "share": 25}, "added_cations_1e14_per_cm2": {"Mg": 5.44, "W": 1.81}, "method": "Learned potentials made this structure. NEP89 quenched the two films, and PET-MAD relaxed them, and then, with every mass set to 25 u, melted the middle of the stack at 5000 K, held it at 3200 K for 4.5 ps, cooled it to 1400 K in 9 ps and then to 100 K, and relaxed it. r²SCAN at 500 eV (PAW, Γ point, dipole correction) then relaxed it for up to 12 steps, towards 0.12 eV/Å. Atoms tagged 0 stayed where the potentials put them, and those tagged 2 moved as one body. The undoped stacks' and crystalline oxides' values were calculated beforehand in the DFT code, with the same PAW files. A threshold shift is the vacuum step of a blank, which is the same stack with a layer of HfO₂, less this stack's.", "check_against_measurements": "This method missed its check: for six elements, differences between mean shifts were 0.32 V off, where 0.25 was allowed and predicting no change gives 0.44. That supports a large change's direction, and not its size. The other quantities are unchecked. No measured shift was compared for W.", "limits": "There is no silicon channel, gate metal or fixed charge, and the layer was put at the interface by hand. The potentials have no explicit long-range electrostatics. PET-MAD's energies favour large dipoles more than r²SCAN's do, so it probably exaggerates differences between layers. The slab's free faces can set its gap. The melt's height is fixed by an assumed volume for each oxide, which the added thickness mostly repeats.", "note": "This is one small glass. Its step scatters from glass to glass by 0.6 to 1.2 V, depending on the layer, so only the mean of many is a prediction. A state's shares are as the DFT code divides it among the atoms, and another division would give other shares.", "zero_of_the_shifts": "The blank only adds HfO₂ to HfO₂, which should shift nothing, yet its vacuum step lies 0.26 ± 0.05 V from that of the stack with no layer, for an unknown cause. So the zero of these shifts is unsure by about that much, and those from the blank were mostly more negative than the measured ones. This layer's mean shift is negative from the blank and positive from the stack with no layer, so the calculation doesn't show which way it moves a threshold.", "threshold_shift_of_all_cells_V": {"mean": -0.252, "standard_error": 0.067, "cells": 127, "mean_from_the_stack_with_no_layer": 0.016}, "r2SCAN": {"vacuum_step_hafnia_less_silica_eV": -2.247, "slab_gap_eV": 2.444, "highest_filled_state_shares": {"Si": 0.03, "O": 0.96, "Hf": 0.0, "W": 0.0, "Mg": 0.01}, "lowest_empty_state_shares": {"Si": 0.0, "O": 0.38, "Hf": 0.08, "W": 0.53, "Mg": 0.0}, "threshold_shift_V": 0.335, "largest_force_left_eV_per_angstrom": 0.068, "dopants": {"Mg": {"effective_coordination_number": 4.06, "oxygen_bond_angstrom": 2.021, "share_of_its_oxygens_on_Si": 0.37, "share_of_its_oxygens_on_Hf": 0.47}, "W": {"effective_coordination_number": 4.45, "oxygen_bond_angstrom": 1.837, "share_of_its_oxygens_on_Si": 0.0, "share_of_its_oxygens_on_Hf": 0.6}}, "Si_O_Si_bridges": 41, "oxygens_on_one_Si": 15, "O_O_bonds": 0}, "structure_from_the_learned_potentials": {"cell_angstrom": [10.5, 10.5, 29.0], "elements": "Si Si O O O O Si Si O Si Si Si O O Si O O O O O Si Si Si O Si Si O O Si Si O Si O O O O O Si Si O O O O O O O O O O O Si O Si O O O Si O O O Si O O O O O O O O Si Si O O O O O O O O Hf Hf O Hf Hf O O Hf O O Hf Hf O O O Hf O O O O O O O Hf O O Hf Hf Hf Hf O O Hf Hf O O O Hf Hf O O O O O O Hf O O Hf Hf O O O O Hf O O Hf O O O Hf O Hf O O O O O O O W O Mg Mg Mg O Mg Mg Mg O W O O O", "tags": "01010001011101111101010101100000111011110001101110110101101000011001101012222211222222211221121212121111111222211221222111212212121221111122111111111111111111111111", "positions_angstrom": [[0.085, 1.847, 6.392], [1.177, 8.322, 9.603], [5.733, 1.923, 9.055], [1.647, 3.151, 11.432], [9.48, 2.924, 5.761], [9.494, 8.159, 6.332], [8.336, 3.964, 6.388], [2.374, 7.635, 12.425], [6.788, 7.422, 6.103], [3.219, 2.704, 11.44], [6.902, 1.995, 10.201], [2.296, 10.368, 11.663], [6.843, 3.628, 5.814], [3.668, 6.663, 12.289], [4.888, 6.966, 11.229], [3.978, 3.131, 12.744], [10.096, 7.63, 10.084], [1.174, 0.472, 12.673], [8.656, 5.58, 6.284], [7.486, 9.419, 13.123], [0.212, 9.227, 6.683], [0.114, 3.534, 11.605], [4.4, 2.756, 8.66], [9.947, 2.468, 12.682], [8.275, 7.118, 6.764], [8.489, 7.516, 9.898], [1.642, 9.737, 10.348], [4.267, 8.167, 5.321], [3.259, 9.254, 6.071], [3.869, 7.798, 8.44], [1.657, 8.867, 5.96], [5.261, 3.991, 6.074], [10.37, 5.661, 15.996], [7.791, 8.843, 10.498], [3.195, 7.802, 18.118], [4.216, 2.88, 5.449], [5.938, 7.807, 12.095], [10.131, 0.853, 12.825], [7.013, 5.061, 11.383], [3.743, 3.299, 10.008], [1.594, 2.156, 5.843], [10.28, 0.24, 6.196], [2.362, 7.375, 8.867], [4.644, 7.837, 9.873], [6.746, 0.753, 11.272], [8.092, 7.309, 8.384], [8.317, 1.633, 9.484], [3.295, 1.056, 11.276], [4.198, 5.368, 16.148], [3.715, 9.208, 7.642], [9.394, 9.214, 18.47], [8.163, 6.138, 10.754], [5.203, 6.975, 6.0], [7.191, 5.432, 12.971], [8.313, 3.641, 7.969], [9.291, 0.082, 11.69], [7.767, 10.02, 11.623], [0.012, 2.103, 7.994], [1.637, 7.393, 11.023], [4.516, 6.73, 7.44], [3.172, 1.799, 6.12], [5.078, 5.465, 5.375], [3.427, 1.845, 7.731], [10.326, 4.848, 12.49], [9.942, 3.571, 10.125], [3.462, 0.288, 5.564], [4.916, 3.97, 7.687], [4.05, 9.445, 16.29], [7.1, 3.478, 10.94], [9.313, 2.744, 8.862], [4.414, 4.096, 17.155], [0.502, 9.185, 8.302], [2.45, 7.089, 15.557], [4.295, 4.243, 21.866], [1.819, 2.488, 23.624], [4.628, 5.993, 23.678], [9.878, 2.486, 23.679], [1.819, 5.99, 23.625], [9.06, 9.904, 17.074], [9.75, 5.777, 18.203], [3.185, 9.49, 22.151], [7.068, 9.492, 23.623], [5.773, 7.739, 23.253], [0.521, 4.235, 23.254], [4.295, 0.741, 21.867], [1.768, 7.741, 21.665], [0.52, 7.736, 23.252], [4.667, 2.847, 16.166], [2.623, 0.238, 17.879], [0.524, 0.736, 23.254], [8.436, 9.489, 22.151], [6.59, 0.201, 15.276], [5.76, 9.476, 19.981], [9.548, 0.737, 21.866], [1.781, 4.396, 19.538], [7.018, 7.736, 21.665], [5.371, 0.603, 18.079], [1.819, 9.488, 23.624], [8.314, 9.609, 19.703], [7.069, 5.992, 23.625], [7.692, 5.987, 19.931], [1.791, 3.993, 14.766], [6.891, 4.051, 19.584], [5.514, 4.508, 18.229], [5.738, 7.847, 17.952], [1.758, 7.522, 19.515], [4.271, 7.387, 16.357], [3.184, 5.992, 22.151], [5.77, 0.739, 23.253], [4.627, 9.489, 23.678], [7.066, 2.488, 23.623], [8.359, 9.864, 15.174], [6.691, 0.924, 19.568], [9.878, 5.987, 23.676], [1.768, 4.239, 21.668], [5.631, 7.829, 14.874], [8.434, 2.486, 22.152], [8.435, 5.987, 22.151], [4.625, 2.493, 23.679], [2.854, 9.515, 20.051], [2.398, 2.457, 19.947], [1.075, 7.336, 13.344], [9.545, 4.235, 21.867], [1.115, 9.448, 15.571], [3.185, 2.492, 22.151], [7.018, 0.738, 21.667], [9.6, 2.787, 16.13], [5.77, 4.24, 23.254], [1.946, 5.29, 16.197], [7.015, 4.241, 21.668], [3.495, 0.661, 14.564], [1.768, 0.742, 21.666], [9.546, 7.738, 21.864], [4.32, 9.485, 18.519], [8.764, 7.909, 14.743], [0.182, 6.045, 19.999], [1.566, 0.678, 19.529], [8.295, 4.281, 17.995], [4.296, 7.741, 21.864], [9.878, 9.487, 23.678], [7.003, 7.87, 19.476], [8.833, 7.658, 18.268], [7.063, 7.346, 13.628], [0.402, 9.186, 19.078], [7.62, 1.72, 17.72], [0.117, 3.834, 18.513], [2.965, 5.952, 20.086], [1.263, 6.198, 17.97], [9.59, 0.543, 14.292], [2.872, 4.082, 17.768], [2.359, 0.145, 15.95], [1.56, 1.669, 15.994], [0.042, 6.587, 11.776], [6.001, 1.505, 16.525], [0.371, 7.593, 15.1], [5.684, 2.502, 20.005], [10.359, 4.019, 14.455], [5.015, 9.826, 14.507], [3.346, 2.753, 14.503], [5.578, 5.554, 10.816], [9.269, 2.578, 17.826], [3.01, 9.157, 12.546], [10.372, 1.294, 18.588], [8.288, 2.502, 19.983]]}, "structure_after_r2SCAN": {"cell_angstrom": [10.5, 10.5, 29.0], "elements": "Si Si O O O O Si Si O Si Si Si O O Si O O O O O Si Si Si O Si Si O O Si Si O Si O O O O O Si Si O O O O O O O O O O O Si O Si O O O Si O O O Si O O O O O O O O Si Si O O O O O O O O Hf Hf O Hf Hf O O Hf O O Hf Hf O O O Hf O O O O O O O Hf O O Hf Hf Hf Hf O O Hf Hf O O O Hf Hf O O O O O O Hf O O Hf Hf O O O O Hf O O Hf O O O Hf O Hf O O O O O O O W O Mg Mg Mg O Mg Mg Mg O W O O O", "tags": "01010001011101111101010101100000111011110001101110110101101000011001101012222211222222211221121212121111111222211221222111212212121221111122111111111111111111111111", "positions_angstrom": [[0.085, 1.847, 6.392], [1.171, 8.309, 9.593], [5.733, 1.923, 9.055], [1.638, 3.059, 11.429], [9.48, 2.924, 5.761], [9.494, 8.159, 6.332], [8.336, 3.964, 6.388], [2.374, 7.564, 12.401], [6.788, 7.422, 6.103], [3.219, 2.646, 11.431], [6.91, 1.968, 10.187], [2.305, 10.318, 11.676], [6.843, 3.628, 5.814], [3.674, 6.6, 12.255], [4.895, 6.936, 11.206], [3.977, 3.079, 12.734], [10.102, 7.613, 10.062], [1.196, 0.428, 12.703], [8.656, 5.58, 6.284], [7.545, 9.342, 13.09], [0.212, 9.227, 6.683], [0.119, 3.48, 11.605], [4.4, 2.756, 8.66], [9.955, 2.418, 12.697], [8.275, 7.118, 6.764], [8.5, 7.501, 9.89], [1.621, 9.707, 10.371], [4.267, 8.167, 5.321], [3.259, 9.254, 6.071], [3.869, 7.798, 8.44], [1.657, 8.867, 5.96], [5.261, 3.991, 6.074], [10.375, 5.576, 15.981], [7.798, 8.825, 10.483], [3.193, 7.689, 18.087], [4.216, 2.88, 5.449], [5.93, 7.771, 12.095], [10.149, 0.802, 12.833], [7.023, 5.028, 11.357], [3.73, 3.274, 10.013], [1.594, 2.156, 5.843], [10.28, 0.24, 6.196], [2.362, 7.375, 8.867], [4.641, 7.831, 9.873], [6.773, 0.726, 11.265], [8.092, 7.309, 8.384], [8.324, 1.617, 9.467], [3.31, 0.999, 11.281], [4.206, 5.263, 16.13], [3.715, 9.208, 7.642], [9.368, 9.081, 18.447], [8.191, 6.125, 10.768], [5.203, 6.975, 6.0], [7.19, 5.37, 12.95], [8.313, 3.641, 7.969], [9.319, 0.057, 11.675], [7.795, 9.994, 11.605], [0.012, 2.103, 7.994], [1.63, 7.344, 11.004], [4.516, 6.73, 7.44], [3.172, 1.799, 6.12], [5.078, 5.465, 5.375], [3.427, 1.845, 7.731], [10.342, 4.792, 12.493], [9.936, 3.556, 10.136], [3.462, 0.288, 5.564], [4.916, 3.97, 7.687], [4.042, 9.331, 16.26], [7.111, 3.448, 10.929], [9.313, 2.744, 8.862], [4.417, 3.977, 17.122], [0.502, 9.185, 8.302], [2.466, 6.988, 15.521], [4.242, 4.118, 21.839], [1.765, 2.363, 23.597], [4.574, 5.868, 23.651], [9.824, 2.361, 23.652], [1.765, 5.866, 23.598], [9.031, 9.775, 17.055], [9.772, 5.656, 18.101], [3.131, 9.365, 22.124], [7.014, 9.367, 23.596], [5.719, 7.614, 23.226], [0.468, 4.11, 23.227], [4.242, 0.616, 21.84], [1.714, 7.616, 21.638], [0.467, 7.612, 23.226], [4.665, 2.735, 16.132], [2.644, 0.148, 17.861], [0.47, 0.611, 23.227], [8.382, 9.364, 22.124], [6.589, 0.082, 15.243], [5.741, 9.348, 19.961], [9.494, 0.612, 21.839], [1.772, 4.28, 19.494], [6.964, 7.612, 21.639], [5.387, 0.466, 18.025], [1.765, 9.363, 23.597], [8.297, 9.488, 19.677], [7.016, 5.867, 23.598], [7.625, 5.87, 19.936], [1.782, 3.882, 14.743], [6.884, 3.935, 19.548], [5.523, 4.384, 18.188], [5.735, 7.734, 17.911], [1.751, 7.404, 19.471], [4.293, 7.287, 16.312], [3.13, 5.867, 22.124], [5.717, 0.614, 23.226], [4.573, 9.364, 23.651], [7.012, 2.363, 23.596], [8.362, 9.77, 15.135], [6.675, 0.804, 19.532], [9.825, 5.862, 23.649], [1.714, 4.114, 21.641], [5.654, 7.731, 14.848], [8.381, 2.361, 22.125], [8.381, 5.862, 22.124], [4.571, 2.368, 23.652], [2.828, 9.392, 20.025], [2.374, 2.333, 19.926], [1.082, 7.241, 13.32], [9.492, 4.11, 21.84], [1.128, 9.355, 15.557], [3.131, 2.367, 22.124], [6.964, 0.614, 21.64], [9.595, 2.695, 16.1], [5.716, 4.116, 23.228], [1.977, 5.19, 16.151], [6.961, 4.116, 21.641], [3.511, 0.571, 14.552], [1.714, 0.617, 21.639], [9.492, 7.613, 21.837], [4.313, 9.368, 18.494], [8.781, 7.82, 14.723], [0.178, 5.939, 19.925], [1.555, 0.556, 19.489], [8.302, 4.179, 17.976], [4.243, 7.616, 21.838], [9.824, 9.362, 23.651], [6.979, 7.742, 19.441], [8.824, 7.521, 18.257], [7.085, 7.276, 13.589], [0.385, 9.066, 19.032], [7.612, 1.628, 17.682], [0.119, 3.72, 18.461], [2.95, 5.835, 20.064], [1.308, 6.043, 17.938], [9.599, 0.472, 14.294], [2.88, 3.955, 17.733], [2.369, 0.057, 15.928], [1.56, 1.575, 15.995], [0.031, 6.522, 11.738], [6.001, 1.395, 16.475], [0.381, 7.513, 15.067], [5.67, 2.375, 19.963], [10.355, 3.921, 14.42], [5.012, 9.722, 14.469], [3.347, 2.648, 14.47], [5.606, 5.54, 10.769], [9.265, 2.464, 17.791], [3.006, 9.089, 12.545], [10.368, 1.181, 18.555], [8.266, 2.381, 19.956]]}, "run_times": ["melt and quench of 2 cells with the learned potential PET-MAD, 64 runs (164 atoms): 1,999 to 5,488 s each on 4 vCPUs (AMD EPYC, Intel Xeon).", "r²SCAN relaxation, 128 runs (164 atoms): 104 to 896 s each on 16 vCPUs (AMD EPYC, Intel Xeon).", "HSE06 single point, 4 runs (164 atoms): 408 to 715 s each on 16 vCPUs (AMD EPYC, Intel Xeon)."]}